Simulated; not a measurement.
{"formula": "LiTl2ScF6", "space_group": "Fm-3m", "property": "relaxed structure and formation energy", "method": {"name": "r²SCAN", "program": "our DFT code", "known_error": "On oxides and halides in our tests, it missed measured formation enthalpies by 0.07 eV per atom and volumes by 1% on average. Its competing phases and elements may have used any of our builds. Put on one zero, their energies agreed within 0.13 meV per atom in nine of ten, but about one magnetic run in fifty ended in another state."}, "notes": ["A learned potential took the relaxation's first steps, and DFT finished it. No distortion of lower symmetry was looked for, except any that an order of spins or orbitals brings, so the crystal may be unstable against one.", "The values with spin–orbit coupling rest on a further run, with no atom moved. All the others leave it out. In our tests on six compounds, our DFT code and VASP differed by 0.01 eV per atom on average in the coupling's effect on the formation energy.", "The hull is built from a list of measured and predicted phases of these elements, in the same method. Most of those were relaxed by a learned potential and then loosely by DFT, which in a few left the potential's cell as it was.", "In our tests the cohesive energies of 22 transition metals missed by 0.4 eV per atom on average, and a compound carries its elements' errors in proportion.", "Without spin–orbit coupling, which lowers free atoms of Tl, Pb, Bi and Po, the cohesive energy is too high.", "The formation energy is relative to bcc Li, hcp Tl, hcp Sc (ferromagnetic in r²SCAN, unlike the real metal; the moments lower that metal by about 40 meV per Sc atom) and F₂ molecules.", "Our list of phases has no other structure of this formula, so none was compared.", "The gap of a halide in r²SCAN is typically 25 to 35% too narrow, by our tests.", "With spin–orbit coupling a gap in r²SCAN is usually too narrow, so it needn't be nearer the real one than the gap without."], "values": {"formation_energy_eV_per_atom": -3.125, "energy_above_hull_meV_per_atom": 0, "cohesive_energy_eV_per_atom": 4.63, "band_gap_eV": 4.87, "gap_is_direct": true, "least_direct_gap_eV": 4.87, "density_g_per_cm3": 6.59, "volume_Å3_per_atom": 14.47, "magnetic_order": "none", "formation_energy_with_spin_orbit_eV_per_atom": -3.086, "band_gap_with_spin_orbit_eV": 4.62, "least_direct_gap_with_spin_orbit_eV": 4.62, "dimensions_of_bonding": 3, "is_polar": false, "nearest_neighbours_Å": {"Sc–F": 2.03, "Li–F": 2.14, "Tl–F": 2.95}, "neighbours": {"Li": "6 F at 2.14 Å [LiF₆ octahedron]", "Tl": "12 F at 2.95 Å [TlF₁₂ cuboctahedron]", "Sc": "6 F at 2.03 Å [ScF₆ octahedron]", "F": "1 Sc at 2.03 Å, 1 Li at 2.14 Å and 4 Tl at 2.95 Å"}, "shortest_distances_of_other_pairs_Å": {"Li–Tl": 3.61, "Tl–Sc": 3.61}, "lowest_mixture_of_other_formulas": [{"formula": "Tl2ScF5", "space_group": "C2/c", "share_of_atoms": 0.8, "formation_energy_eV_per_atom": -3.112, "structure_is_from": "Alexandria"}, {"formula": "LiF", "space_group": "Fm-3m", "share_of_atoms": 0.2, "formation_energy_eV_per_atom": -3.171, "structure_is_from": "the Materials Project"}], "energy_above_that_mixture_meV_per_atom": -2}, "structure": {"cell": {"a": 8.334}, "sites": [["Li", "4a", 0, 0, 0], ["Tl", "8c", 0.25, 0.25, 0.25], ["Sc", "4b", 0.5, 0.5, 0.5], ["F", "24e", 0.2563, 0, 0]], "relaxed_in": "r²SCAN", "before_relaxation": {"source": "a calculated one from the Alexandria database", "space_group": "Fm-3m", "cell": {"a": 8.483}, "sites": [["Li", "4a", 0, 0, 0], ["Tl", "8c", 0.25, 0.25, 0.25], ["Sc", "4b", 0.5, 0.5, 0.5], ["F", "24e", 0.258, 0, 0]]}}, "notes_on_the_results": {"notes": ["Through its 6 F, Li shares faces with 8 Tl, and corners with 6 Sc. Through its 12 F, Tl shares faces with 4 Li, 6 Tl and 4 Sc, and corners with 12 Tl. Through its 6 F, Sc shares faces with 8 Tl, and corners with 6 Li.", "The relaxed crystal is itself among the listed phases, one from OQMD.", "No moments survive from a start with parallel spins.", "The band gap is direct, at X."]}, "run_times": {"relaxation_and_ground_state": ["The learned potential PET-MAD, first guess at the structure, which DFT may not use (10 atoms): 12 s on 4 vCPUs (AMD EPYC).", "Our DFT code, r²SCAN single point, 2 runs (10 atoms, 4×4×4 k-mesh): 3 s (spin-polarised) and 3 s on 4 vCPUs (AMD EPYC).", "Our DFT code, r²SCAN relaxation, 2 runs (10 atoms): 5 s (7×7×7 k-mesh, 2 steps) and 6 s (4×4×4 k-mesh, 5 steps) on 4 vCPUs.", "Our DFT code, r²SCAN single point with band energies, 2 runs (10 atoms, 4×4×4 k-mesh): 3 s (bands at 12 k-points) and 5 s (bands at 33 k-points) on 4 vCPUs (AMD EPYC).", "Our DFT code, r²SCAN+SOC single point with band energies (10 atoms, 4×4×4 k-mesh, bands at 8 k-points): 5 s on 4 vCPUs (AMD EPYC).", "Our DFT code, r²SCAN+SOC single point with band energies (10 atoms, 4×4×4 k-mesh, with a search for the band edges over many further k-points): 5 s on 16 vCPUs (Intel Xeon).", "Together these used 4.1 vCPU-minutes."]}}